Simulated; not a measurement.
{"formula": "ZrSnS3", "space_group": "Pnma", "property": "relaxed structure and ground state", "method": {"name": "PBEsol", "program": "dft", "in_general": "The crystal is relaxed with density functional theory in a plane-wave PAW code, using PBEsol, a GGA functional, with spin. DFT starts from a learned potential's guess (PET-MAD or PET-OMat) where that lies near the starting structure, and from the starting structure too where the guess goes far. A few collinear magnetic orders are tried wherever a moment survives, and the relaxation keeps the starting symmetry unless such an order lowers it. All this is at 0 K, for perfectly ordered crystals, without zero-point energy, spin–orbit coupling, a Hubbard U or long-range dispersion forces."}, "values": {"volume_Å3_per_atom": 23.11, "density_g_per_cm3": 4.4, "formation_energy_eV_per_atom": -1.15, "band_gap_eV": 0.75, "least_direct_gap_eV": 0.75, "magnetic_order": "none"}, "structure": {"cell": {"a": 9.196, "b": 3.692, "c": 13.614}, "sites": [["Zr", "4c", 0.1631, 0.25, 0.0465], ["Sn", "4c", 0.0405, 0.25, 0.6699], ["S", "4c", 0.0087, 0.25, 0.8903], ["S", "4c", 0.1677, 0.25, 0.4884], ["S", "4c", 0.2719, 0.25, 0.2168]], "relaxed_in": "PBEsol", "starting_structure": "a measured one from the Crystallography Open Database", "before_relaxation": {"space_group": "Pnma", "cell": {"a": 9.188, "b": 3.717, "c": 13.839}, "sites": [["Zr", "4c", 0.1638, 0.25, 0.0495], ["Sn", "4c", 0.0367, 0.25, 0.6715], ["S", "4c", 0.0123, 0.25, 0.8924], ["S", "4c", 0.1682, 0.25, 0.4918], ["S", "4c", 0.2742, 0.25, 0.2166]]}}, "measured": ["Measured at 295 K: a = 9.188 Å, b = 3.717 Å and c = 13.839 Å (Meetsma et al., Acta Crystallographica C, 1993; COD 2001131). The relaxed volume is 2.2% smaller. In the measured cell, the relaxed fractional coordinates put every atom within 0.05 Å of its measured place."], "notes_on_the_results": {"notes": ["Relaxed ZrSnS₃: space group Pnma, 20 atoms in the primitive cell, 23.11 Å³ per atom, 4.40 g/cm³", "Neighbours: Zr has 6 S at 2.53 to 2.58 Å [ZrS₆ octahedron, angles 86 to 95°]. Sn has 4 S (2 at 2.61, 1 at 2.73 and 1 at 3.02 Å) [SnS₄, all to one side, with angles of 80, 86, 90 and 160°; 2 more S at 3.42 Å]. S1 has 3 Zr (1 at 2.56 and 2 at 2.58 Å) and 1 Sn at 3.02 Å. S2 has 2 Zr at 2.54 Å and 1 Sn at 2.73 Å. S3 has 1 Zr at 2.53 Å and 2 Sn at 2.61 Å. The shortest Zr–Zr distance is 3.69 Å, Sn–Sn 3.69 Å and Zr–Sn 3.70 Å.", "The strongest bonds, judged by their lengths, form chains, and the shortest contact between those is Sn–S at 3.02 Å.", "DFT ends in this structure both from the starting structure and from a learned potential's guess.", "Formation energy: −1.150 eV per atom, from hcp Zr (space group P6_3/mmc), white Sn (space group I4_1/amd; PBEsol puts this form 26 meV per atom lower than grey Sn) and orthorhombic S₈ (space group Fddd).", "Magnetism: no moments survive from a start with parallel spins.", "Band gap (PBEsol): 0.75 eV, direct, at a point near k = (0.17, 0, 0). The conduction bands are as low at a point near k = (0.33, 0, 0), to within 0.01 eV. Here k is in the reciprocal axes of the conventional cell."]}, "run_times": {"this_calculation": ["PBEsol single point, 4 runs (20 atoms): from 11 s (20 k-points, spin-polarised) to 17 s (96 k-points) on 4 vCPUs (AMD EPYC), summing to 56 s.", "PBEsol relaxation, 3 runs (20 atoms, 20 k-points): from 19 s (5 steps) to 42 s (10 steps) on 4 vCPUs (AMD EPYC), summing to 84 s.", "PBEsol relaxation, 2 runs (20 atoms, 2 steps): 5 s (48 k-points) and 10 s (84 k-points) on 16 vCPUs.", "PBEsol single point with band energies (20 atoms, 60 k-points, bands at 75 k-points): 8 s on 16 vCPUs (AMD EPYC).", "PBEsol single point with band energies (20 atoms, 60 k-points, bands at 9 k-points): 13 s on 4 vCPUs (AMD EPYC).", "Together these used 16 vCPU-minutes."]}}